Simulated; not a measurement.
{"series": "On amorphous HfO₂ with 6.7 F per nm², one Hf atom takes 3 of an anionic ligand in exchange for the surface's halide", "what_changes": "the ligand", "about": "These values are gathered from the members' own records, and the series may have further members that aren't given here. A pair of members is compared in the methods that have both. The methods disagree on it if two put it in opposite orders, each by more than any stated margin, and it's otherwise too close to tell if one is within that margin. Signs are counted likewise. A percentage is null where the mean size is within the margin. Agreement between methods doesn't show that they're right.", "quantities": [{"quantity": "the energy to take up the last ligand from its acid, in eV", "methods_and_checks": ["A model of a step in thermal atomic layer etching. Materials and reagents are varied systematically, so this pair needn't be a known or workable etch. Each value is the energy of its equation's right side less the left, so a large positive one is a very unfavourable step. What isn't in square brackets is a gas. Each gas is the one written molecule, though some would condense or form dimers, as those of Al and Ga do strongly. Plane-wave PAW DFT, with no zero-point terms. Learned potentials proposed the structures, r²SCAN+rVV10 converged them, and any other method is a single point on those. RPBE has no dispersion term, so can put a state that dispersion binds, as it does a large adsorbed molecule, far too high. This sort missed our check against the temperatures at which chlorosilanes and TiCl₄ begin to etch fluoride powders, which tests only an order. Over 17 cases, the energy of an atom's whole removal from one flat face in r²SCAN+rVV10 put 28 of 38 like pairs (74%) in the measured order, where the mark was 75% and chance gives 50%. Those cases rest on seven slabs, and no other ligand or sort of surface was tested. With two or more ligands on the atom, one search alone can miss a far lower form. "], "members": [{"member": "Br", "note": "[Hf with 2 Br] + HBr → [Hf with 3 Br] + HF. It starts from a rebuilt surface, 0.21 eV below the prepared one in r²SCAN+rVV10, in which the Hf atom has 5 F and 1 O as neighbours. An O and an F beside that atom have traded sites. By a learned potential, the surface with 3 Br on its Hf atom and 3 F fewer is metastable by about 0.2 eV. The whole face can rebuild to a lower form. Its own record lists a doubt.", "r²SCAN+rVV10": 0.26, "HSE06-D3(BJ)": 0.1, "rev-vdW-DF2": 0.28, "RPBE": 0.32, "ωB97M-V": 0.24}, {"member": "CH₃", "note": "[Hf with 2 CH₃] + CH₄ → [Hf with 3 CH₃] + HF. It starts from a rebuilt surface, 0.21 eV below the prepared one in r²SCAN+rVV10, in which the Hf atom has 5 F and 1 O as neighbours. An O and an F beside that atom have traded sites. With 3 CH₃, a form with a ligand on a neighbouring atom may lie lower. With 3 CH₃, 1 of the surface's own O has changed site. That state's energy includes this, on which the methods can differ much. The whole face can rebuild to a lower form. Its own record lists a doubt.", "r²SCAN+rVV10": 2.84, "HSE06-D3(BJ)": 2.68, "rev-vdW-DF2": 2.7, "RPBE": 3.22, "ωB97M-V": 2.72}, {"member": "Cl", "note": "[Hf with 2 Cl] + HCl → [Hf with 3 Cl] + HF. It starts from a rebuilt surface, 0.21 eV below the prepared one in r²SCAN+rVV10, in which the Hf atom has 5 F and 1 O as neighbours. An O and an F beside that atom have traded sites. The whole face can rebuild to a lower form. Its own record lists a doubt.", "r²SCAN+rVV10": 0.26, "HSE06-D3(BJ)": 0.14, "rev-vdW-DF2": 0.26, "RPBE": 0.29, "ωB97M-V": 0.24}, {"member": "C₂H₅", "note": "[Hf with 2 C₂H₅] + C₂H₆ → [Hf with 3 C₂H₅] + HF. It starts from a rebuilt surface, 0.21 eV below the prepared one in r²SCAN+rVV10, in which the Hf atom has 5 F and 1 O as neighbours. An O and an F beside that atom have traded sites. With 2 C₂H₅, 1 of the surface's own O has changed site. That state's energy includes this, on which the methods can differ much. With 3 C₂H₅, a ligand is mainly bonded to a neighbouring Hf atom. By a learned potential, the surface with 3 C₂H₅ on its Hf atom and 3 F fewer is metastable by about 0.5 eV. The whole face can rebuild to a lower form. Its own record lists a doubt.", "r²SCAN+rVV10": 2.73, "HSE06-D3(BJ)": 2.46, "rev-vdW-DF2": 2.66, "RPBE": 2.95, "ωB97M-V": 2.64}, {"member": "H", "note": "[Hf with 2 H] + H₂ → [Hf with 3 H] + HF. It starts from a rebuilt surface, 0.21 eV below the prepared one in r²SCAN+rVV10, in which the Hf atom has 5 F and 1 O as neighbours. An O and an F beside that atom have traded sites. With 2 H, a form with a ligand on a neighbouring atom may lie lower. With 2 H, 1 H lies under the surface, and no way there was calculated. So that state's energy isn't that of binding on top. With 3 H, a form with a ligand on a neighbouring atom may lie lower. The whole face can rebuild to a lower form. Its own record lists a doubt.", "r²SCAN+rVV10": 2.07, "HSE06-D3(BJ)": 1.81, "rev-vdW-DF2": 1.95, "RPBE": 1.75, "ωB97M-V": 1.98}, {"member": "HCOO", "note": "[Hf with 2 HCOO] + HCOOH → [Hf with 3 HCOO] + HF. It starts from a rebuilt surface, 0.21 eV below the prepared one in r²SCAN+rVV10, in which the Hf atom has 5 F and 1 O as neighbours. An O and an F beside that atom have traded sites. With 2 HCOO, 1 of the surface's own O has changed site. That state's energy includes this, on which the methods can differ much. With 3 HCOO, 1 of the surface's own O has changed site. That state's energy includes this, on which the methods can differ much. By a learned potential, the surface with 3 HCOO on its Hf atom and 3 F fewer is metastable by about 0.3 eV. The whole face can rebuild to a lower form. Its own record lists a doubt.", "r²SCAN+rVV10": 0.06, "HSE06-D3(BJ)": 0.06, "rev-vdW-DF2": 0.15, "RPBE": 0.54, "ωB97M-V": 0.07}, {"member": "I", "note": "[Hf with 2 I] + HI → [Hf with 3 I] + HF. It starts from a rebuilt surface, 0.21 eV below the prepared one in r²SCAN+rVV10, in which the Hf atom has 5 F and 1 O as neighbours. An O and an F beside that atom have traded sites. By a learned potential, the surface with 3 I on its Hf atom and 3 F fewer is metastable by about 0.3 eV. The whole face can rebuild to a lower form. Its own record lists a doubt.", "r²SCAN+rVV10": 0.4, "HSE06-D3(BJ)": 0.17, "rev-vdW-DF2": 0.42, "RPBE": 0.48, "ωB97M-V": 0.37}, {"member": "Me₂amd", "note": "[Hf with 2 Me₂amd] + H(Me₂amd) → [Hf with 3 Me₂amd] + HF. It starts from a rebuilt surface, 0.21 eV below the prepared one in r²SCAN+rVV10, in which the Hf atom has 5 F and 1 O as neighbours. An O and an F beside that atom have traded sites. With 3 Me₂amd, 1 of the surface's own O has changed site. That state's energy includes this, on which the methods can differ much. Me₂amd is N,N'-dimethylacetamidinate. The whole face can rebuild to a lower form. Its own record lists a doubt.", "r²SCAN+rVV10": 0.43, "HSE06-D3(BJ)": 0.23, "rev-vdW-DF2": 0.44, "RPBE": 1.41, "ωB97M-V": 0.31}, {"member": "NMe₂", "note": "[Hf with 2 NMe₂] + HNMe₂ → [Hf with 3 NMe₂] + HF. It starts from a rebuilt surface, 0.21 eV below the prepared one in r²SCAN+rVV10, in which the Hf atom has 5 F and 1 O as neighbours. An O and an F beside that atom have traded sites. NMe₂ is dimethylamide. The whole face can rebuild to a lower form. Its own record lists a doubt.", "r²SCAN+rVV10": 1.48, "HSE06-D3(BJ)": 1.35, "rev-vdW-DF2": 1.38, "RPBE": 1.79, "ωB97M-V": 1.41}, {"member": "OCH₃", "note": "[Hf with 2 OCH₃] + CH₃OH → [Hf with 3 OCH₃] + HF. It starts from a rebuilt surface, 0.21 eV below the prepared one in r²SCAN+rVV10, in which the Hf atom has 5 F and 1 O as neighbours. An O and an F beside that atom have traded sites. The whole face can rebuild to a lower form. Its own record lists a doubt.", "r²SCAN+rVV10": 0.22, "HSE06-D3(BJ)": 0.16, "rev-vdW-DF2": 0.17, "RPBE": 0.55, "ωB97M-V": 0.16}, {"member": "acac", "note": "[Hf with 2 acac] + Hacac → [Hf with 3 acac] + HF. It starts from a rebuilt surface, 0.21 eV below the prepared one in r²SCAN+rVV10, in which the Hf atom has 5 F and 1 O as neighbours. An O and an F beside that atom have traded sites. With 3 acac, 1 of the surface's own O has changed site. That state's energy includes this, on which the methods can differ much. acac is acetylacetonate. The whole face can rebuild to a lower form. Its own record lists a doubt.", "r²SCAN+rVV10": -0.26, "HSE06-D3(BJ)": -0.41, "rev-vdW-DF2": -0.17, "RPBE": 0.83, "ωB97M-V": -0.41}, {"member": "hfac", "note": "[Hf with 2 hfac] + Hhfac → [Hf with 3 hfac] + HF. It starts from a rebuilt surface, 0.21 eV below the prepared one in r²SCAN+rVV10, in which the Hf atom has 5 F and 1 O as neighbours. An O and an F beside that atom have traded sites. With 2 hfac, 1 of the surface's own O has changed site. That state's energy includes this, on which the methods can differ much. With 3 hfac, 1 of the surface's own O has changed site. That state's energy includes this, on which the methods can differ much. hfac is hexafluoroacetylacetonate. By a learned potential, the surface with 3 hfac on its Hf atom and 3 F fewer is metastable by about 0.7 eV. The whole face can rebuild to a lower form. Its own record lists a doubt.", "r²SCAN+rVV10": -0.03, "HSE06-D3(BJ)": 0.05, "rev-vdW-DF2": 0.1, "RPBE": 0.96, "ωB97M-V": -0.03}], "agreement": {"margin": 0.03, "all methods but RPBE": {"on_each_member's_sign": {"agree": 11, "disagree": 0, "too_close_to_tell": 1}, "on_each_pair's_order": {"agree": 58, "disagree": 2, "too_close_to_tell": 6}}, "all methods": {"on_each_member's_sign": {"agree": 10, "disagree": 1, "too_close_to_tell": 1}, "on_each_pair's_order": {"agree": 45, "disagree": 18, "too_close_to_tell": 3}}, "HSE06-D3(BJ) against r²SCAN+rVV10": {"on_each_member's_sign": {"agree": 11, "disagree": 0, "too_close_to_tell": 1}, "on_each_pair's_order": {"agree": 59, "disagree": 1, "too_close_to_tell": 6}, "mean_difference": -0.138, "mean_absolute_difference_as_percent_of_the_mean_size": 16.5, "mean_absolute_difference_in_changes_between_members_as_percent_of_their_mean_size": 9.9}, "rev-vdW-DF2 against r²SCAN+rVV10": {"on_each_member's_sign": {"agree": 11, "disagree": 0, "too_close_to_tell": 1}, "on_each_pair's_order": {"agree": 63, "disagree": 0, "too_close_to_tell": 3}, "mean_difference": -0.01, "mean_absolute_difference_as_percent_of_the_mean_size": 7.6, "mean_absolute_difference_in_changes_between_members_as_percent_of_their_mean_size": 8.6}, "ωB97M-V against r²SCAN+rVV10": {"on_each_member's_sign": {"agree": 11, "disagree": 0, "too_close_to_tell": 1}, "on_each_pair's_order": {"agree": 64, "disagree": 0, "too_close_to_tell": 2}, "mean_difference": -0.0633, "mean_absolute_difference_as_percent_of_the_mean_size": 7.1, "mean_absolute_difference_in_changes_between_members_as_percent_of_their_mean_size": 5.1}, "RPBE against r²SCAN+rVV10": {"on_each_member's_sign": {"agree": 10, "disagree": 1, "too_close_to_tell": 1}, "on_each_pair's_order": {"agree": 46, "disagree": 17, "too_close_to_tell": 3}, "mean_difference": 0.386, "mean_absolute_difference_as_percent_of_the_mean_size": 47.7, "mean_absolute_difference_in_changes_between_members_as_percent_of_their_mean_size": 41.4}}}, {"quantity": "the energy for the atom to leave with its ligands, in eV", "methods_and_checks": ["A model of a step in thermal atomic layer etching. Materials and reagents are varied systematically, so this pair needn't be a known or workable etch. Each value is the energy of its equation's right side less the left, so a large positive one is a very unfavourable step. What isn't in square brackets is a gas. Each gas is the one written molecule, though some would condense or form dimers, as those of Al and Ga do strongly. Plane-wave PAW DFT, with no zero-point terms. Learned potentials proposed the structures, r²SCAN+rVV10 converged them, and any other method is a single point on those. RPBE has no dispersion term, so can put a state that dispersion binds, as it does a large adsorbed molecule, far too high. This sort missed our check against the temperatures at which chlorosilanes and TiCl₄ begin to etch fluoride powders, which tests only an order. Over 17 cases, the energy of an atom's whole removal from one flat face in r²SCAN+rVV10 put 28 of 38 like pairs (74%) in the measured order, where the mark was 75% and chance gives 50%. Those cases rest on seven slabs, and no other ligand or sort of surface was tested. With two or more ligands on the atom, one search alone can miss a far lower form. "], "members": [{"member": "Br", "note": "[Hf with 3 Br] → [vacancy] + HfFBr₃. It starts from a rebuilt surface, 0.21 eV below the prepared one in r²SCAN+rVV10, in which the Hf atom has 5 F and 1 O as neighbours. An O and an F beside that atom have traded sites. Around the vacancy, 1 of the surface's own O has changed site. That state's energy includes this, on which the methods can differ much. By a learned potential, the surface with 3 Br on its Hf atom and 3 F fewer is metastable by about 0.2 eV. The whole face can rebuild to a lower form. Its own record lists a doubt.", "r²SCAN+rVV10": 4.41, "HSE06-D3(BJ)": 4.52, "rev-vdW-DF2": 3.62, "RPBE": 1.8, "ωB97M-V": 4.61}, {"member": "CH₃", "note": "[Hf with 3 CH₃] → [vacancy] + HfF(CH₃)₃. It starts from a rebuilt surface, 0.21 eV below the prepared one in r²SCAN+rVV10, in which the Hf atom has 5 F and 1 O as neighbours. An O and an F beside that atom have traded sites. With 3 CH₃, a form with a ligand on a neighbouring atom may lie lower. With 3 CH₃, 1 of the surface's own O has changed site. That state's energy includes this, on which the methods can differ much. Around the vacancy, 1 of the surface's own O has changed site. That state's energy includes this, on which the methods can differ much. The whole face can rebuild to a lower form. Its own record lists a doubt.", "r²SCAN+rVV10": 3.67, "HSE06-D3(BJ)": 3.49, "rev-vdW-DF2": 2.89, "RPBE": 0.49, "ωB97M-V": 3.86}, {"member": "Cl", "note": "[Hf with 3 Cl] → [vacancy] + HfFCl₃. It starts from a rebuilt surface, 0.21 eV below the prepared one in r²SCAN+rVV10, in which the Hf atom has 5 F and 1 O as neighbours. An O and an F beside that atom have traded sites. Around the vacancy, 1 of the surface's own O has changed site. That state's energy includes this, on which the methods can differ much. The whole face can rebuild to a lower form. Its own record lists a doubt.", "r²SCAN+rVV10": 4.38, "HSE06-D3(BJ)": 4.38, "rev-vdW-DF2": 3.59, "RPBE": 1.8, "ωB97M-V": 4.55}, {"member": "C₂H₅", "note": "[Hf with 3 C₂H₅] → [vacancy] + HfF(C₂H₅)₃. It starts from a rebuilt surface, 0.21 eV below the prepared one in r²SCAN+rVV10, in which the Hf atom has 5 F and 1 O as neighbours. An O and an F beside that atom have traded sites. With 3 C₂H₅, a ligand is mainly bonded to a neighbouring Hf atom. Around the vacancy, 1 of the surface's own O has changed site. That state's energy includes this, on which the methods can differ much. By a learned potential, the surface with 3 C₂H₅ on its Hf atom and 3 F fewer is metastable by about 0.5 eV. The whole face can rebuild to a lower form. Its own record lists a doubt.", "r²SCAN+rVV10": 3.98, "HSE06-D3(BJ)": 3.9, "rev-vdW-DF2": 3.1, "RPBE": 0.53, "ωB97M-V": 4.23}, {"member": "H", "note": "[Hf with 3 H] → [vacancy] + HfH₃F. It starts from a rebuilt surface, 0.21 eV below the prepared one in r²SCAN+rVV10, in which the Hf atom has 5 F and 1 O as neighbours. An O and an F beside that atom have traded sites. With 3 H, a form with a ligand on a neighbouring atom may lie lower. Around the vacancy, 1 of the surface's own O has changed site. That state's energy includes this, on which the methods can differ much. The whole face can rebuild to a lower form. Its own record lists a doubt.", "r²SCAN+rVV10": 5.04, "HSE06-D3(BJ)": 4.96, "rev-vdW-DF2": 4.35, "RPBE": 2.94, "ωB97M-V": 5.04}, {"member": "HCOO", "note": "[Hf with 3 HCOO] → [vacancy] + HfF(HCOO)₃. It starts from a rebuilt surface, 0.21 eV below the prepared one in r²SCAN+rVV10, in which the Hf atom has 5 F and 1 O as neighbours. An O and an F beside that atom have traded sites. With 3 HCOO, 1 of the surface's own O has changed site. That state's energy includes this, on which the methods can differ much. Around the vacancy, 1 of the surface's own O has changed site. That state's energy includes this, on which the methods can differ much. By a learned potential, the surface with 3 HCOO on its Hf atom and 3 F fewer is metastable by about 0.3 eV. The whole face can rebuild to a lower form. Its own record lists a doubt.", "r²SCAN+rVV10": 5.44, "HSE06-D3(BJ)": 5.22, "rev-vdW-DF2": 4.47, "RPBE": 1.93, "ωB97M-V": 5.65}, {"member": "I", "note": "[Hf with 3 I] → [vacancy] + HfFI₃. It starts from a rebuilt surface, 0.21 eV below the prepared one in r²SCAN+rVV10, in which the Hf atom has 5 F and 1 O as neighbours. An O and an F beside that atom have traded sites. Around the vacancy, 1 of the surface's own O has changed site. That state's energy includes this, on which the methods can differ much. By a learned potential, the surface with 3 I on its Hf atom and 3 F fewer is metastable by about 0.3 eV. The whole face can rebuild to a lower form. Its own record lists a doubt.", "r²SCAN+rVV10": 4.43, "HSE06-D3(BJ)": 4.71, "rev-vdW-DF2": 3.65, "RPBE": 1.78, "ωB97M-V": 4.69}, {"member": "Me₂amd", "note": "[Hf with 3 Me₂amd] → [vacancy] + HfF(Me₂amd)₃. It starts from a rebuilt surface, 0.21 eV below the prepared one in r²SCAN+rVV10, in which the Hf atom has 5 F and 1 O as neighbours. An O and an F beside that atom have traded sites. With 3 Me₂amd, 1 of the surface's own O has changed site. That state's energy includes this, on which the methods can differ much. Around the vacancy, 1 of the surface's own O has changed site. That state's energy includes this, on which the methods can differ much. The whole face can rebuild to a lower form. Its own record lists a doubt.", "r²SCAN+rVV10": 5.08, "HSE06-D3(BJ)": 5.13, "rev-vdW-DF2": 4.11, "RPBE": 0.41, "ωB97M-V": 5.38}, {"member": "NMe₂", "note": "[Hf with 3 NMe₂] → [vacancy] + HfF(NMe₂)₃. It starts from a rebuilt surface, 0.21 eV below the prepared one in r²SCAN+rVV10, in which the Hf atom has 5 F and 1 O as neighbours. An O and an F beside that atom have traded sites. Around the vacancy, 1 of the surface's own O has changed site. That state's energy includes this, on which the methods can differ much. The whole face can rebuild to a lower form. Its own record lists a doubt.", "r²SCAN+rVV10": 4.93, "HSE06-D3(BJ)": 4.84, "rev-vdW-DF2": 4.03, "RPBE": 1.22, "ωB97M-V": 5.25}, {"member": "OCH₃", "note": "[Hf with 3 OCH₃] → [vacancy] + HfF(OCH₃)₃. It starts from a rebuilt surface, 0.21 eV below the prepared one in r²SCAN+rVV10, in which the Hf atom has 5 F and 1 O as neighbours. An O and an F beside that atom have traded sites. Around the vacancy, 1 of the surface's own O has changed site. That state's energy includes this, on which the methods can differ much. The whole face can rebuild to a lower form. Its own record lists a doubt.", "r²SCAN+rVV10": 5.41, "HSE06-D3(BJ)": 5.17, "rev-vdW-DF2": 4.51, "RPBE": 2.07, "ωB97M-V": 5.62}, {"member": "acac", "note": "[Hf with 3 acac] → [vacancy] + HfF(acac)₃. It starts from a rebuilt surface, 0.21 eV below the prepared one in r²SCAN+rVV10, in which the Hf atom has 5 F and 1 O as neighbours. An O and an F beside that atom have traded sites. With 3 acac, 1 of the surface's own O has changed site. That state's energy includes this, on which the methods can differ much. Around the vacancy, 1 of the surface's own O has changed site. That state's energy includes this, on which the methods can differ much. The whole face can rebuild to a lower form. Its own record lists a doubt.", "r²SCAN+rVV10": 5.12, "HSE06-D3(BJ)": 5.22, "rev-vdW-DF2": 4.17, "RPBE": 0.57, "ωB97M-V": 5.49}, {"member": "hfac", "note": "[Hf with 3 hfac] → [vacancy] + HfF(hfac)₃. It starts from a rebuilt surface, 0.21 eV below the prepared one in r²SCAN+rVV10, in which the Hf atom has 5 F and 1 O as neighbours. An O and an F beside that atom have traded sites. With 3 hfac, 1 of the surface's own O has changed site. That state's energy includes this, on which the methods can differ much. Around the vacancy, 1 of the surface's own O has changed site. That state's energy includes this, on which the methods can differ much. By a learned potential, the surface with 3 hfac on its Hf atom and 3 F fewer is metastable by about 0.7 eV. The whole face can rebuild to a lower form. Its own record lists a doubt.", "r²SCAN+rVV10": 4.51, "HSE06-D3(BJ)": 4.09, "rev-vdW-DF2": 3.3, "RPBE": -0.38, "ωB97M-V": 4.67}], "agreement": {"margin": 0.03, "all methods but RPBE": {"on_each_member's_sign": {"agree": 12, "disagree": 0}, "on_each_pair's_order": {"agree": 55, "disagree": 8, "too_close_to_tell": 3}}, "all methods": {"on_each_member's_sign": {"agree": 11, "disagree": 1}, "on_each_pair's_order": {"agree": 37, "disagree": 25, "too_close_to_tell": 4}}, "HSE06-D3(BJ) against r²SCAN+rVV10": {"on_each_member's_sign": {"agree": 12, "disagree": 0}, "on_each_pair's_order": {"agree": 58, "disagree": 4, "too_close_to_tell": 4}, "mean_difference": -0.0642, "mean_absolute_difference_as_percent_of_the_mean_size": 3.3, "mean_absolute_difference_in_changes_between_members_as_percent_of_their_mean_size": 33.7}, "rev-vdW-DF2 against r²SCAN+rVV10": {"on_each_member's_sign": {"agree": 12, "disagree": 0}, "on_each_pair's_order": {"agree": 58, "disagree": 5, "too_close_to_tell": 3}, "mean_difference": -0.884, "mean_absolute_difference_as_percent_of_the_mean_size": 18.8, "mean_absolute_difference_in_changes_between_members_as_percent_of_their_mean_size": 23.0}, "ωB97M-V against r²SCAN+rVV10": {"on_each_member's_sign": {"agree": 12, "disagree": 0}, "on_each_pair's_order": {"agree": 61, "disagree": 1, "too_close_to_tell": 4}, "mean_difference": 0.22, "mean_absolute_difference_as_percent_of_the_mean_size": 4.7, "mean_absolute_difference_in_changes_between_members_as_percent_of_their_mean_size": 16.0}, "RPBE against r²SCAN+rVV10": {"on_each_member's_sign": {"agree": 11, "disagree": 1}, "on_each_pair's_order": {"agree": 40, "disagree": 22, "too_close_to_tell": 4}, "mean_difference": -3.44, "mean_absolute_difference_as_percent_of_the_mean_size": 73.1, "mean_absolute_difference_in_changes_between_members_as_percent_of_their_mean_size": 161.1}}}, {"quantity": "the energy of the whole removal from this site, in eV", "methods_and_checks": ["A model of a step in thermal atomic layer etching. Materials and reagents are varied systematically, so this pair needn't be a known or workable etch. Each value is the energy of its equation's right side less the left, so a large positive one is a very unfavourable step. What isn't in square brackets is a gas. Each gas is the one written molecule, though some would condense or form dimers, as those of Al and Ga do strongly. Plane-wave PAW DFT, with no zero-point terms. Learned potentials proposed the structures, r²SCAN+rVV10 converged them, and any other method is a single point on those. RPBE has no dispersion term, so can put a state that dispersion binds, as it does a large adsorbed molecule, far too high. This sort missed our check against the temperatures at which chlorosilanes and TiCl₄ begin to etch fluoride powders, which tests only an order. Over 17 cases, the energy of an atom's whole removal from one flat face in r²SCAN+rVV10 put 28 of 38 like pairs (74%) in the measured order, where the mark was 75% and chance gives 50%. Those cases rest on seven slabs, and no other ligand or sort of surface was tested. With two or more ligands on the atom, one search alone can miss a far lower form. "], "members": [{"member": "Br", "note": "[surface] + 3 HBr → [vacancy] + HfFBr₃ + 3 HF. It starts from a rebuilt surface, 0.21 eV below the prepared one in r²SCAN+rVV10, in which the Hf atom has 5 F and 1 O as neighbours. An O and an F beside that atom have traded sites. Around the vacancy, 1 of the surface's own O has changed site. That state's energy includes this, on which the methods can differ much. The whole face can rebuild to a lower form. Its own record lists a doubt.", "r²SCAN+rVV10": 5.09, "HSE06-D3(BJ)": 4.59, "rev-vdW-DF2": 4.29, "RPBE": 2.66, "ωB97M-V": 5.23}, {"member": "CH₃", "note": "[surface] + 3 CH₄ → [vacancy] + HfF(CH₃)₃ + 3 HF. It starts from a rebuilt surface, 0.21 eV below the prepared one in r²SCAN+rVV10, in which the Hf atom has 5 F and 1 O as neighbours. An O and an F beside that atom have traded sites. Around the vacancy, 1 of the surface's own O has changed site. That state's energy includes this, on which the methods can differ much. The whole face can rebuild to a lower form. Its own record lists a doubt.", "r²SCAN+rVV10": 11.77, "HSE06-D3(BJ)": 11.12, "rev-vdW-DF2": 10.69, "RPBE": 8.98, "ωB97M-V": 11.69}, {"member": "Cl", "note": "[surface] + 3 HCl → [vacancy] + HfFCl₃ + 3 HF. It starts from a rebuilt surface, 0.21 eV below the prepared one in r²SCAN+rVV10, in which the Hf atom has 5 F and 1 O as neighbours. An O and an F beside that atom have traded sites. Around the vacancy, 1 of the surface's own O has changed site. That state's energy includes this, on which the methods can differ much. The whole face can rebuild to a lower form. Its own record lists a doubt.", "r²SCAN+rVV10": 5.09, "HSE06-D3(BJ)": 4.64, "rev-vdW-DF2": 4.26, "RPBE": 2.63, "ωB97M-V": 5.22}, {"member": "C₂H₅", "note": "[surface] + 3 C₂H₆ → [vacancy] + HfF(C₂H₅)₃ + 3 HF. It starts from a rebuilt surface, 0.21 eV below the prepared one in r²SCAN+rVV10, in which the Hf atom has 5 F and 1 O as neighbours. An O and an F beside that atom have traded sites. Around the vacancy, 1 of the surface's own O has changed site. That state's energy includes this, on which the methods can differ much. The whole face can rebuild to a lower form. Its own record lists a doubt.", "r²SCAN+rVV10": 12.0, "HSE06-D3(BJ)": 11.4, "rev-vdW-DF2": 10.92, "RPBE": 9.44, "ωB97M-V": 11.98}, {"member": "H", "note": "[surface] + 3 H₂ → [vacancy] + HfH₃F + 3 HF. It starts from a rebuilt surface, 0.21 eV below the prepared one in r²SCAN+rVV10, in which the Hf atom has 5 F and 1 O as neighbours. An O and an F beside that atom have traded sites. Around the vacancy, 1 of the surface's own O has changed site. That state's energy includes this, on which the methods can differ much. The whole face can rebuild to a lower form. Its own record lists a doubt.", "r²SCAN+rVV10": 11.52, "HSE06-D3(BJ)": 10.66, "rev-vdW-DF2": 10.46, "RPBE": 8.45, "ωB97M-V": 11.2}, {"member": "HCOO", "note": "[surface] + 3 HCOOH → [vacancy] + HfF(HCOO)₃ + 3 HF. It starts from a rebuilt surface, 0.21 eV below the prepared one in r²SCAN+rVV10, in which the Hf atom has 5 F and 1 O as neighbours. An O and an F beside that atom have traded sites. Around the vacancy, 1 of the surface's own O has changed site. That state's energy includes this, on which the methods can differ much. The whole face can rebuild to a lower form. Its own record lists a doubt.", "r²SCAN+rVV10": 4.91, "HSE06-D3(BJ)": 4.74, "rev-vdW-DF2": 4.26, "RPBE": 3.16, "ωB97M-V": 4.96}, {"member": "I", "note": "[surface] + 3 HI → [vacancy] + HfFI₃ + 3 HF. It starts from a rebuilt surface, 0.21 eV below the prepared one in r²SCAN+rVV10, in which the Hf atom has 5 F and 1 O as neighbours. An O and an F beside that atom have traded sites. Around the vacancy, 1 of the surface's own O has changed site. That state's energy includes this, on which the methods can differ much. The whole face can rebuild to a lower form. Its own record lists a doubt.", "r²SCAN+rVV10": 5.5, "HSE06-D3(BJ)": 4.92, "rev-vdW-DF2": 4.72, "RPBE": 3.07, "ωB97M-V": 5.68}, {"member": "Me₂amd", "note": "[surface] + 3 H(Me₂amd) → [vacancy] + HfF(Me₂amd)₃ + 3 HF. It starts from a rebuilt surface, 0.21 eV below the prepared one in r²SCAN+rVV10, in which the Hf atom has 5 F and 1 O as neighbours. An O and an F beside that atom have traded sites. Around the vacancy, 1 of the surface's own O has changed site. That state's energy includes this, on which the methods can differ much. The whole face can rebuild to a lower form. Its own record lists a doubt.", "r²SCAN+rVV10": 5.77, "HSE06-D3(BJ)": 5.39, "rev-vdW-DF2": 4.95, "RPBE": 4.36, "ωB97M-V": 5.75}, {"member": "NMe₂", "note": "[surface] + 3 HNMe₂ → [vacancy] + HfF(NMe₂)₃ + 3 HF. It starts from a rebuilt surface, 0.21 eV below the prepared one in r²SCAN+rVV10, in which the Hf atom has 5 F and 1 O as neighbours. An O and an F beside that atom have traded sites. Around the vacancy, 1 of the surface's own O has changed site. That state's energy includes this, on which the methods can differ much. The whole face can rebuild to a lower form. Its own record lists a doubt.", "r²SCAN+rVV10": 7.98, "HSE06-D3(BJ)": 7.54, "rev-vdW-DF2": 6.94, "RPBE": 5.73, "ωB97M-V": 8.09}, {"member": "OCH₃", "note": "[surface] + 3 CH₃OH → [vacancy] + HfF(OCH₃)₃ + 3 HF. It starts from a rebuilt surface, 0.21 eV below the prepared one in r²SCAN+rVV10, in which the Hf atom has 5 F and 1 O as neighbours. An O and an F beside that atom have traded sites. Around the vacancy, 1 of the surface's own O has changed site. That state's energy includes this, on which the methods can differ much. The whole face can rebuild to a lower form. Its own record lists a doubt.", "r²SCAN+rVV10": 5.84, "HSE06-D3(BJ)": 5.44, "rev-vdW-DF2": 4.87, "RPBE": 3.45, "ωB97M-V": 5.9}, {"member": "acac", "note": "[surface] + 3 Hacac → [vacancy] + HfF(acac)₃ + 3 HF. It starts from a rebuilt surface, 0.21 eV below the prepared one in r²SCAN+rVV10, in which the Hf atom has 5 F and 1 O as neighbours. An O and an F beside that atom have traded sites. Around the vacancy, 1 of the surface's own O has changed site. That state's energy includes this, on which the methods can differ much. The whole face can rebuild to a lower form. Its own record lists a doubt.", "r²SCAN+rVV10": 4.21, "HSE06-D3(BJ)": 4.03, "rev-vdW-DF2": 3.64, "RPBE": 2.95, "ωB97M-V": 4.1}, {"member": "hfac", "note": "[surface] + 3 Hhfac → [vacancy] + HfF(hfac)₃ + 3 HF. It starts from a rebuilt surface, 0.21 eV below the prepared one in r²SCAN+rVV10, in which the Hf atom has 5 F and 1 O as neighbours. An O and an F beside that atom have traded sites. Around the vacancy, 1 of the surface's own O has changed site. That state's energy includes this, on which the methods can differ much. The whole face can rebuild to a lower form. Its own record lists a doubt.", "r²SCAN+rVV10": 3.92, "HSE06-D3(BJ)": 3.81, "rev-vdW-DF2": 3.38, "RPBE": 2.79, "ωB97M-V": 3.9}], "agreement": {"margin": 0.03, "all methods but RPBE": {"on_each_member's_sign": {"agree": 12, "disagree": 0}, "on_each_pair's_order": {"agree": 62, "disagree": 3, "too_close_to_tell": 1}}, "all methods": {"on_each_member's_sign": {"agree": 12, "disagree": 0}, "on_each_pair's_order": {"agree": 57, "disagree": 8, "too_close_to_tell": 1}}, "HSE06-D3(BJ) against r²SCAN+rVV10": {"on_each_member's_sign": {"agree": 12, "disagree": 0}, "on_each_pair's_order": {"agree": 63, "disagree": 2, "too_close_to_tell": 1}, "mean_difference": -0.443, "mean_absolute_difference_as_percent_of_the_mean_size": 6.4, "mean_absolute_difference_in_changes_between_members_as_percent_of_their_mean_size": 7.6}, "rev-vdW-DF2 against r²SCAN+rVV10": {"on_each_member's_sign": {"agree": 12, "disagree": 0}, "on_each_pair's_order": {"agree": 62, "disagree": 1, "too_close_to_tell": 3}, "mean_difference": -0.852, "mean_absolute_difference_as_percent_of_the_mean_size": 12.2, "mean_absolute_difference_in_changes_between_members_as_percent_of_their_mean_size": 6.9}, "ωB97M-V against r²SCAN+rVV10": {"on_each_member's_sign": {"agree": 12, "disagree": 0}, "on_each_pair's_order": {"agree": 65, "disagree": 0, "too_close_to_tell": 1}, "mean_difference": 0.00833, "mean_absolute_difference_as_percent_of_the_mean_size": 1.5, "mean_absolute_difference_in_changes_between_members_as_percent_of_their_mean_size": 4.6}, "RPBE against r²SCAN+rVV10": {"on_each_member's_sign": {"agree": 12, "disagree": 0}, "on_each_pair's_order": {"agree": 57, "disagree": 8, "too_close_to_tell": 1}, "mean_difference": -2.16, "mean_absolute_difference_as_percent_of_the_mean_size": 31.0, "mean_absolute_difference_in_changes_between_members_as_percent_of_their_mean_size": 21.5}}}]}